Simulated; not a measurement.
{"formula": "C4H8AgBF4S2", "space_group": "P-1", "property": "band gap", "method": {"name": "HSE06, without phonons or spin–orbit coupling, but for the values that name the coupling", "program": "dft", "known_error": "In our tests on crystals other than halides to which it gave 4 to 6 eV, HSE06 missed 14 measured band gaps by 0.4 eV on average, nearly always too narrow, and 28 edges of absorption by as much, either way."}, "notes": ["Coordinates of k are in the reciprocal axes of the conventional cell."], "values": {"band_gap_eV": 4.05, "gap_type": "direct", "valence_top_at": "zone-boundary point k = (0.5, 0, 0)", "conduction_bottom_at": "zone-boundary point k = (0.5, 0, 0)", "least_direct_gap_eV": 4.05, "band_gap_with_spin_orbit_eV": 4.04}, "structure": {"cell": {"a": 6.297, "b": 7.712, "c": 9.024, "alpha": 83.52, "beta": 81.88, "gamma": 84.73}, "sites": [["Ag", "2i", 0.1927, 0.0895, 0.9986], ["B", "2i", 0.4692, 0.2387, 0.3005], ["C", "2i", 0.0317, 0.8123, 0.3686], ["C", "2i", 0.066, 0.3431, 0.6771], ["C", "2i", 0.2491, 0.6428, 0.0746], ["C", "2i", 0.274, 0.8091, 0.3281], ["H", "2i", 0.004, 0.191, 0.5087], ["H", "2i", 0.0083, 0.5324, 0.3694], ["H", "2i", 0.0473, 0.0653, 0.6783], ["H", "2i", 0.2385, 0.3397, 0.6401], ["H", "2i", 0.2843, 0.6429, 0.9529], ["H", "2i", 0.3226, 0.5247, 0.131], ["H", "2i", 0.3404, 0.9165, 0.3701], ["H", "2i", 0.3542, 0.6869, 0.3735], ["S", "2i", 0.0384, 0.3589, 0.8781], ["S", "2i", 0.364, 0.8285, 0.1269], ["F", "2i", 0.2837, 0.2562, 0.2255], ["F", "2i", 0.3787, 0.8823, 0.7697], ["F", "2i", 0.4123, 0.1799, 0.4501], ["F", "2i", 0.4443, 0.5981, 0.7131]], "relaxed_in": "r²SCAN+rVV10", "starting_structure": "a measured one from the Crystallography Open Database"}, "ground_state": {"method": "r²SCAN+rVV10", "program": "dft", "energy_above_hull_meV_per_atom": 27, "band_gap_eV": 3.12, "magnetic_order": "none"}, "notes_on_the_results": {"notes": ["The valence bands are as high at the zone-boundary point k = (0.5, 0.5, 0.5), to within 0.01 eV.", "The gap with spin–orbit coupling is HSE06's, less the 0.01 eV that the coupling takes from the gap in r²SCAN on this structure.", "The remaining notes are on the crystal's structure and ground state.", "Its volume ends 8% smaller than in the measured structure from which it began. The calculation leaves out thermal and zero-point expansion.", "The crystal's relaxation began in space group P-1 with 80 atoms in the primitive cell, and ended within 0.03 Å of a smaller cell in that group."]}, "run_times": {"this_property": ["HSE06 single point with band energies (40 atoms, 12 k-points, bands at 7 k-points): 24 s on 16 vCPUs (AMD EPYC).", "r²SCAN single point, 2 runs (40 atoms): 8 s (24 k-points) and 15 s (96 k-points) on 16 vCPUs (AMD EPYC).", "r²SCAN single point with band energies, 3 runs (40 atoms, 24 k-points): from 12 s (bands at 45 k-points) to 29 s (bands at 115 k-points) on 16 vCPUs (AMD EPYC), summing to 55 s.", "r²SCAN+SOC single point with band energies (40 atoms, 24 k-points, with a search for the band edges over many further k-points): 32 s on 16 vCPUs (AMD EPYC).", "Together these used 36 vCPU-minutes.", "Of these, the runs added for a study of the band edges with spin–orbit coupling (methods run: r²SCAN, r²SCAN+SOC) used 29 vCPU-minutes.", "A calculation may also rest on runs that weren't added for it."]}}